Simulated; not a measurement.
{"material": "amorphous Si₈₅Mg₁₅ oxide", "nominal_atomic_percent": {"Mg": 5.26, "O": 64.91, "Si": 29.82}, "how_its_cells_were_made": "The learned potential PET-MAD-S 1.6 cooled 6 melts of about 101 atoms (starting temperature 4200 to 4500 K) at 92 to 98 K/ps, with its pressure corrected to DFT's, to 45% of their starting temperature, and then to 300 K in a few ps. VASP, in r²SCAN+rVV10 without spin, then relaxed each glass's atoms and volume at 0 K. Springs kept the hot anions from pairing. So fast a quench leaves more disorder than a real glass has, and the composition may really crystallise or unmix.", "cell": "Number 6 of 6. One cell's values scatter about the glass's.", "atoms_in_the_cell": {"Mg": 6, "O": 66, "Si": 30}, "structure": {"method": "A learned potential's quench, last relaxed in r²SCAN+rVV10 by our DFT code.", "cubic_cell_side_angstrom": 11.44, "positions_angstrom": {"Mg": [[5.3, 2.19, 9.31], [5.81, 10.8, 3.8], [2.28, 2.39, 8.07], [5.46, 8.59, 5.07], [5.3, 0.58, 0.42], [6.79, 3.35, 11.44]], "O": [[10.01, 5.4, 5.24], [1.77, 0.56, 4.8], [3.57, 0.82, 6.82], [6.22, 0.31, 6.72], [9.22, 1.59, 10.16], [3.92, 4.99, 0.86], [0.82, 9.63, 6.83], [9.46, 1.18, 1.26], [4.2, 4.7, 6.04], [9.24, 8.09, 9.18], [9.06, 1.96, 7.61], [2.82, 5.69, 8.15], [11.19, 3.83, 11.16], [5.2, 0.61, 2.44], [4.03, 3.34, 8.37], [3.55, 6.99, 4.86], [8.22, 10.02, 7.52], [4.58, 0.34, 9.89], [2.31, 3.29, 11.3], [8.8, 3.07, 5.29], [11.12, 10.41, 4.65], [4.04, 9.18, 10.19], [8.45, 10.68, 11.15], [5.52, 5.57, 8.05], [6.08, 2.91, 3.37], [11.41, 10.0, 9.44], [10.98, 10.63, 0.76], [1.51, 7.93, 8.66], [0.95, 2.22, 9.36], [4.48, 10.33, 5.22], [0.42, 5.6, 9.37], [9.65, 5.96, 10.76], [7.75, 5.14, 6.59], [7.04, 9.82, 5.14], [7.71, 4.98, 3.94], [5.16, 5.29, 3.55], [10.87, 8.21, 11.26], [10.86, 1.48, 5.53], [7.23, 7.57, 7.61], [11.38, 0.86, 2.94], [2.83, 7.24, 11.44], [5.1, 7.23, 1.27], [0.61, 1.5, 0.51], [6.82, 4.55, 1.45], [7.16, 2.98, 9.39], [5.85, 6.71, 5.69], [2.06, 2.79, 6.22], [4.89, 2.73, 11.23], [4.04, 1.83, 4.52], [5.59, 8.97, 3.17], [6.22, 9.72, 0.73], [1.67, 9.63, 11.32], [9.62, 4.02, 9.06], [0.56, 6.14, 6.89], [6.92, 9.2, 9.66], [8.54, 0.44, 5.59], [1.65, 8.64, 4.4], [7.06, 1.39, 0.25], [2.69, 6.82, 2.49], [2.37, 10.53, 8.75], [10.8, 7.9, 5.41], [8.26, 8.08, 0.17], [3.75, 9.43, 1.3], [4.7, 10.04, 7.82], [3.67, 2.72, 2.09], [0.99, 6.11, 4.34]], "Si": [[3.95, 10.44, 9.2], [9.51, 7.55, 10.7], [3.64, 6.5, 1.2], [3.68, 3.42, 0.63], [8.53, 0.85, 11.42], [6.64, 6.2, 7.06], [0.39, 9.16, 5.34], [4.71, 11.1, 6.59], [1.34, 6.35, 8.29], [10.6, 4.84, 10.06], [9.34, 1.76, 6.04], [8.72, 2.66, 9.03], [7.54, 10.82, 6.27], [2.18, 7.16, 3.97], [1.15, 9.52, 8.41], [7.92, 8.75, 8.47], [4.65, 5.8, 4.97], [5.21, 8.8, 1.67], [0.09, 9.67, 11.04], [3.03, 8.84, 11.4], [4.74, 2.03, 3.09], [8.58, 4.66, 5.25], [11.28, 6.35, 5.48], [2.79, 1.59, 5.53], [4.1, 4.79, 7.69], [0.88, 2.67, 10.87], [0.19, 0.5, 4.49], [11.0, 0.69, 1.4], [7.46, 9.42, 11.17], [6.5, 4.44, 2.98]]}}, "density": {"method": "The volume that VASP's r²SCAN+rVV10 gave after the learned potential's quench.", "known_error": "It was 4% from the measured density (root mean square) in 45 oxide glasses and dense films.", "g_per_cm3": 2.27}, "thermal_conductivity": {"method": "Calculated by the harmonic theory of Allen and Feldman, in r²SCAN+rVV10 without spin, by our plane-wave PAW DFT code. That relaxed the cell's atoms again at its volume, to 0.003 eV/Å, and found its force constants by perturbation theory, at 500 eV and Γ. They were interpolated to 4×4×4 wavevectors, with the long-ranged forces of the Born charges. A mode's diffusivity sums its couplings to the others by the heat flux, and we gave that sum's delta function a Gaussian's standard deviation of 1.4 meV, which is four spacings of the lower half of the modes. The modes have Bose–Einstein statistics, and the structure is frozen at every temperature. Anharmonicity, the long free paths of sound waves, any electrons' heat and a film's interfaces are left out.", "known_error": "It usually reads low, and it failed its check on films. For about 55 bulk oxide glasses at room temperature, it gave a median 0.8 of the measured value, and 0.65 to 1.1 for eight in ten. About a quarter of those were measured as diffusivities, which we multiplied by our own heat capacities. For 19 oxide and nitride films the median was 0.8 too, but that range was 0.5 to 1.6, and it predicted the changes between one laboratory's films no better than assuming none. In–Zn and In–Ga–Zn oxides read 0.45 to 0.75, and no oxide of Hf or Zr could be checked. Other temperatures are nearly unchecked, and the cold values can be much lower still, as Si₃N₄'s was at 100 K.", "at_300_k_w_per_m_k": 0.97, "along_x_y_and_z_at_300_k_w_per_m_k": [0.991, 0.966, 0.953], "by_temperature_w_per_m_k": {"100 K": 0.497, "150 K": 0.684, "200 K": 0.811, "250 K": 0.902, "300 K": 0.97, "400 K": 1.06, "500 K": 1.12, "600 K": 1.16}}, "dielectric_response": {"method": "Perturbation theory in r²SCAN+rVV10 by our DFT code, on a shifted 2×2×2 mesh, with the ions' part from the harmonic modes at Γ. One soft mode can dominate that part in a cell.", "known_error": "These weren't themselves checked against measurements. In 356 oxide cells both constants were a median 2% above those of a method in VASP, whose static constant erred by about 25% against measured oxides. That one was 1.6 to 1.8 times too high for five of nine films with much La or Zr, and only 0.4 to 0.6 of the four highest measured constants, those of Nb₂O₅, SrTa₂O₆, LaLuO₃ and a bismuth borate.", "electronic_dielectric_constant": 2.19, "static_dielectric_constant": 4.39, "mean_born_charges_e": {"Mg": 1.96, "O": -1.62, "Si": 3.17}}, "run_times": ["r²SCAN+rVV10 relaxation, perturbation theory with a field and Allen–Feldman sums in our DFT code (102 atoms): 447 s on 16 vCPUs (AMD EPYC)."]}